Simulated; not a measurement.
{"step": "RuCp2* → Ru(cyclo[CCHCHCHCH])(Cp)* + H*", "abbreviations": {"Cp": "cyclopentadienyl, C5H5"}, "face": "CsCl-type RuSi(110)", "about": "Part of a network of reactions for the thermal atomic layer deposition of RuSi on itself. The slab was cut from the crystal at rev-vdW-DF2's lattice (a = 2.931 Å), and is 6.3 Å thick, with its lowest 50% of atoms held and Ru and Si outermost. In rev-vdW-DF2 it had the lowest surface energy of 8 endings of 5 low-index faces that aren't polar, each in its smallest cell, at chemical potentials midway between those of the film's equilibria with its two neighbouring solids. In rev-vdW-DF2's tests of this slab with Cl, CO and an adatom, a finer k-mesh than the energies' moved an energy of adsorption by up to 0.03 eV (1.5%), a wider cell (where the site was the same) by 0.02 eV (1.1%), and more held layers by 0.04 eV (2.2%), where the percentages are of those energies' mean size. The film is taken to be this form of the crystal, though it may grow in another, or be amorphous.", "method": "Plane-wave PAW DFT in our DFT code. rev-vdW-DF2 made the structures and vibrations, from starts that learned potentials proposed, and r²SCAN+rVV10, optB88-vdW and RPBE are single points on those structures. optB88-vdW is close kin to rev-vdW-DF2, so their agreement shows little, and RPBE has no dispersion, so it binds large fragments too weakly. A star marks what is adsorbed. Each fragment is alone in its cell on a clean face, where a film that grows is crowded and rough. Energies are electronic, with no zero-point energy unless they say so. The slab is Ru56Si56, with its lowest 56 atoms held, in a cell of 1.70 nm² by 27.5 Å, with a dipole correction. Its k-mesh is 2×2 shifted for structures and 3×3 for energies, which are extrapolated from a Gaussian smearing of 0.2 eV. Each energy had a search for lower electronic states. rev-vdW-DF2's also tested for a magnet, and the other methods have spin only where it found one. Wavenumbers are with the slab held still, so by the reduced mass the stretch of a bond to one of its atoms is too low, by up to about half where that atom is much the lighter. Reactants and products are each at their lowest found, and apart, from runs that aren't among those timed here. For a metal complex that any cycle doses, a whole silane, H2, O2, O3 and N2O, that is only among the forms in which it lands from the gas. Free molecules and solids were relaxed in rev-vdW-DF2 too, in cells and meshes of their own, and each method has one cutoff for them and the slab. Atoms count as bonded within 1.22 times the sum of their covalent radii plus 0.1 Å, and hollows of different stacking aren't told apart.", "search": "The learned potential PET-MAD began 18 scans and 40 guesses with the bonds half made, and refined the lowest, which it also tried at 24 other places. Another learned potential climbed from 32 copies of the lowest tops. DFT tried 4 of the lowest paths, and a lower one may exist. Moves between sites and conformers are taken to be faster than the step. One calculator jumped between all these structures, which is the likely cause of any warning on its trajectory's energy.", "known_errors": ["Against 15 barriers of small molecules on Ru, Rh, Ir and NiAl, derived from measurements (three are those of functionals that match molecular beams, one of them RPBE), the mean absolute error was 0.41 eV (46% of the mean size) in rev-vdW-DF2, 0.50 (55%) in r²SCAN+rVV10, 0.35 (39%) in optB88-vdW and 0.16 (18%) in RPBE. On average rev-vdW-DF2 put the 7 from the gas 0.56 eV (77%) too low, the 5 splittings on the surface 0.29 eV (31%) too low and the 3 recombinations 0.28 eV (22%) too high. In rev-vdW-DF2, 29 differences between them of over 0.2 eV (0.87 on average) were 58% off, and 86% had the right sign. So rev-vdW-DF2 missed our pass mark (0.2 eV and 25%, with differences under 50% off and 85% right in sign). RPBE met it. Trends between faces are barely tested. No measured case had a halogen, a precursor or a large ligand, or was on Mo or a silicide.", "In all 26 whole reactions that were checked against tabulated enthalpies (of metal halides, carbonyls and RuO₄), all four methods put the way from the gaseous precursor to the film too far uphill, by a mean 1.6 to 1.9 eV a molecule (47% to 57% of the mean size). Their spread doesn't show this error, and how it's shared among the steps is unknown.", "A random 162 steps were searched again on PET-MAD alone, about three times as hard and from another seed. In rev-vdW-DF2 its top was over 0.1 eV lower (about 14% of a typical barrier) in 24, and that much higher in 11. Only 10 of the lower ones were converged saddles that lead to the products, and those were at most 0.5 eV lower.", "As a test of the program alone, VASP made r²SCAN+rVV10 single points on the same structures for 1099 steps of smaller fragments without spin. Its barriers differed from our DFT code's by a mean 0.004 eV (0.6% of their mean size), and by at most 0.03."], "outcome": "The top is a saddle that was converged on DFT's forces, with a negative curvature along its mode. DFT relaxations from its two sides gave the structures before and after it. Those could stop at 0.05 eV/Å, so either may be a shelf and no true minimum.", "top_above_the_reactants_eV": {"rev-vdW-DF2": 0.32, "r²SCAN+rVV10": 0.37, "optB88-vdW": 0.39, "RPBE": 0.67, "range": "0.35 eV, 80% of their mean size (0.07 eV without RPBE)"}, "top_above_the_free_molecule_eV": {"rev-vdW-DF2": -0.25, "r²SCAN+rVV10": -0.34, "optB88-vdW": -0.25, "RPBE": 1.09, "range": "1.43 eV, 296% of their mean size (0.09 eV without RPBE)", "signs": "differ, but only by RPBE's"}, "reaction_energy_eV": {"rev-vdW-DF2": -0.98, "r²SCAN+rVV10": -0.97, "optB88-vdW": -0.88, "RPBE": 0.08, "range": "1.06 eV, 146% of their mean size (0.10 eV without RPBE)", "signs": "differ, but only by RPBE's"}, "rates": {"about": "By transition-state theory, at kT/h over the highest in free energy of the top and the two sides, with no tunnelling, diffusion or count of equivalent paths. Where two fragments meet, a constant is per site, and is to be multiplied by both coverages. The adsorbate's atoms vibrate harmonically on a rigid slab, with imaginary modes and those under 50 cm⁻¹ raised to that, which understates the entropy of what is loosely bound.", "°C": [200, 300, 400], "forward": {"rev-vdW-DF2_zero_point_change_to_the_top_eV": -0.13, "rev-vdW-DF2_prefactor_over_the_top_at_300_°C_per_s": "1.0e+12", "log10_rate_constant_per_s": {"rev-vdW-DF2": [9.9, 10.3, 10.6], "r²SCAN+rVV10": [9.4, 9.9, 10.2], "optB88-vdW": [9.1, 9.6, 10.0], "RPBE": [6.2, 7.3, 8.0], "range": [3.7, 3.0, 2.6], "range_without_RPBE": [0.8, 0.7, 0.6]}}, "backward": {"rev-vdW-DF2_zero_point_change_to_the_top_eV": 0.05, "rev-vdW-DF2_prefactor_over_the_top_at_300_°C_per_s": "6.1e+12", "log10_rate_constant_per_s": {"rev-vdW-DF2": [-1.5, 1.0, 2.7], "r²SCAN+rVV10": [-2.0, 0.6, 2.4], "optB88-vdW": [-1.2, 1.2, 2.9], "RPBE": [6.0, 7.2, 8.0], "range": [8.0, 6.6, 5.6], "range_without_RPBE": [0.8, 0.6, 0.5]}}, "from_the_gas": {"about": "Of an ideal gas that is trapped at every collision, and then either leaves or takes this step, on 15 sites a nm².", "collisions_per_site_and_s_at_10_Pa": [5300.0, 4800.0, 4500.0], "log10_chance_per_collision": {"rev-vdW-DF2": [-0.8, -1.2, -1.5], "r²SCAN+rVV10": [-0.2, -0.5, -0.9], "optB88-vdW": [-0.8, -1.2, -1.5], "RPBE": [-15.0, -13.0, -11.6], "range": [14.8, 12.5, 10.7], "range_without_RPBE": [0.6, 0.7, 0.6]}}}, "in_rev-vdW-DF2": {"apart": {"RuCp2*": "no bond to the slab", "Ru(cyclo[CCHCHCHCH])(Cp)*": "Ru to 2 Ru and 2 Si; C to 1 Ru (×2)", "H*": "H to 1 Ru"}, "along_the_path": {"before": {"eV_against_the_top_on_the_structures_mesh": -0.26, "parting_C20–H21_Å": 1.13, "bonded": "C to 1 Ru; H to 1 Ru"}, "top": {"eV_against_the_top_on_the_structures_mesh": 0.0, "parting_C20–H21_Å": 1.57, "bonded": "C to 1 Ru"}, "after": {"eV_against_the_top_on_the_structures_mesh": -0.24, "parting_C20–H21_Å": 2.39, "bonded": "C to 1 Ru; H to 1 Ru"}}, "at_the_top": {"bonds_to_the_slab_Å": {"C20–Ru(s)": [2.13]}, "own_bonds_Å": {"Ru1–C2": 2.23, "Ru1–C4": 2.2, "C2–C4": 1.43, "Ru1–C6": 2.19, "C4–C6": 1.44, "Ru1–C8": 2.21, "C6–C8": 1.43, "Ru1–C10": 2.22, "C2–C10": 1.43, "C8–C10": 1.44, "Ru1–C12": 2.19, "Ru1–C14": 2.19, "C12–C14": 1.42, "Ru1–C16": 2.18, "C14–C16": 1.44, "Ru1–C18": 2.18, "C16–C18": 1.42, "Ru1–C20": 2.25, "C12–C20": 1.47, "C18–C20": 1.46, "Ru1–H21": 1.7}, "bader_charge_e": 0.21, "bader_charges_e": {"Ru1": 0.67, "C2": -0.09, "C4": -0.11, "C6": -0.1, "C8": -0.1, "C10": -0.09, "C12": -0.11, "C14": -0.1, "C16": -0.1, "C18": -0.11, "C20": -0.2}, "work_function_eV": {"clean": 5.13, "with_it": 3.75}, "d_band_centre_of_the_bonded_atoms_when_clean_eV": -1.32, "largest_move_of_a_slab_atom_Å": 0.15, "wavenumbers_cm-1": "532i 30 36 50 52 73 139 142 204 210 333 379 384 409 431 486 574 585 591 625 668 802 807 811 817 822 827 836 846 852 883 888 897 920 986 993 1000 1020 1040 1048 1051 1092 1104 1148 1243 1265 1329 1345 1350 1378 1382 1397 1410 1541 3084 3107 3110 3132 3133 3137 3146 3150 3156", "structure_Å": "Ru1 0.00 0.00 3.80; C2 0.89 1.93 4.46; H3 0.39 2.89 4.38; C4 0.84 1.02 5.56; H5 0.27 1.17 6.48; C6 1.65 -0.12 5.24; H7 1.81 -0.98 5.88; C8 2.20 0.08 3.94; H9 2.86 -0.60 3.40; C10 1.73 1.35 3.46; H11 1.97 1.79 2.49; C12 -2.04 0.13 3.01; H13 -2.51 1.06 2.71; C14 -2.08 -0.43 4.32; H15 -2.59 -0.01 5.18; C16 -1.33 -1.66 4.30; H17 -1.17 -2.33 5.14; C18 -0.83 -1.84 2.98; H19 -0.21 -2.67 2.65; C20 -1.29 -0.76 2.12; H21 0.03 0.09 2.10; Ru(s) -1.29 -0.73 -0.02"}}, "notes": ["RuCp2* is taken as it lands from the gas, with no full bond from its Ru to the slab. A form with one may be much lower, and may be the one in which it lands on another face.", "Whatever has over nine atoms other than H is in a wider cell than the rest. Each energy is taken against its own cell's clean slab.", "In RPBE the reactant lies above the free molecule at this structure, so that method's rates here mean little."], "run_times": ["a search for a fragment's poses with the learned potential PET-MAD (133 atoms): 946 s on 16 vCPUs (AMD EPYC).", "a search for a step's saddles with the learned potential PET-MAD (133 atoms): 1,254 s on 16 vCPUs (Intel Xeon).", "rev-vdW-DF2 search for a saddle and its ends in our DFT code, with the learned potential PET-MAD choosing the steps, 2 runs (133 atoms): 763 to 1,341 s each on 16 vCPUs (AMD EPYC).", "rev-vdW-DF2 relaxation of a slab in our DFT code (112 atoms): 51 s on 16 vCPUs (AMD EPYC).", "rev-vdW-DF2 single point on a slab in our DFT code, with a search for lower electronic states, 3 runs (112 to 133 atoms): 35 to 959 s each on 16 vCPUs (AMD EPYC).", "r²SCAN+rVV10 single point on a slab in our DFT code, with a search for lower electronic states, 2 runs (112 to 133 atoms): 220 to 280 s each on 16 vCPUs (AMD EPYC).", "optB88-vdW single point on a slab in our DFT code, with a search for lower electronic states, 2 runs (112 to 133 atoms): 82 to 97 s each on 16 vCPUs (AMD EPYC).", "RPBE single point on a slab in our DFT code, with a search for lower electronic states, 2 runs (112 to 133 atoms): 56 to 65 s each on 16 vCPUs (AMD EPYC).", "searches for saddles and their ends with a learned potential, and not DFT (133 atoms): 17 s on one shared H100.", "rev-vdW-DF2 force constants of an adsorbate by finite differences in our DFT code, 4 runs (133 atoms): 859 to 1,030 s each on 16 vCPUs (AMD EPYC)."]}